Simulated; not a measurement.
{"formula": "KCuF3", "space_group": "I4/mcm", "property": "the electronic and static permittivities, Born charges and optical vibrations at Γ", "method": {"name": "the dielectric response, starting from the crystal as relaxed in RPBE", "program": "our DFT code", "run_in": "RPBE", "as_run": ["Our DFT code calculated the response to a field and the vibrations at Γ by perturbation theory in RPBE, for the relaxed crystal, in its magnetic order."], "by_quantity": ["birefringence: RPBE, of the electrons alone, at long wavelengths; in size", "refractive index: RPBE, of the electrons alone, at long wavelengths"], "in_general": "Perturbation theory gives the electronic permittivity and, except in most magnets, the Born charges. Where it can't take the ground state's functional, another stands in. Harmonic vibrations give the ions' part. Against measurements, r²SCAN's electronic permittivity was typically 5% off (HSE06's 2%), at worst 31% high or 66% low, and the top frequency 3%. Across 120 crystals, r²SCAN's static permittivity was typically 4% off below 20, and 21% above. Our DFT code gives the electrons' response and force constants. A repeat uses VASP. Our own scripts take slopes where runs give only forces or Berry phases, impose symmetry and sum rules, find the modes, and apply Gonze and Lee's formulas.", "caveats": ["In our tests r²SCAN's ε∞ was 7% above measurement in GaAs, but 29% in Cu₂O, whose band edge has d states."]}, "notes": ["Our DFT code calculated the response to a field and the vibrations at Γ by perturbation theory in RPBE, for the relaxed crystal, in its magnetic order."], "caution": "Some of these results are doubtful; see the notes after them.", "structure": {"cell": {"a": 6.298, "c": 8.005}, "sites": [["K", "4a", 0, 0, 0.25], ["Cu", "4d", 0, 0.5, 0], ["F", "4b", 0, 0.5, 0.25], ["F", "8h", 0.2135, 0.7135, 0]], "relaxed_in": "RPBE", "starting_structure": "a measured one from the Crystallography Open Database"}, "values": {"electronic_permittivity": 5.02, "static_permittivity": 11.8, "refractive_index": 2.24, "birefringence": 0.735, "lowest_optical_vibration_at_Γ_in_cm⁻¹": 16, "highest_vibration_at_Γ_without_the_longitudinal_shift_in_cm⁻¹": 463, "highest_vibration_at_Γ_with_the_longitudinal_shift_in_cm⁻¹": 490}, "notes_on_the_results": {"notes": ["Electronic permittivity ε∞, with the ions held: 3.87 in the plane of a and b and 7.31 along c, with a mean of 5.02. Well below the gap and above the vibrations, the mean gives a refractive index of 2.240, and the birefringence is 0.735, with the higher index for a field along c. In RPBE, whose gaps are usually too narrow, the least direct gap is only 0.80 eV, so the index and the figures that follow from it may be too large. In our tests r²SCAN's ε∞ was 7% above measurement in GaAs, but 29% in Cu₂O, whose band edge has d states.", "Born charges in e, as means over directions: K +1.21, Cu +1.97 (principal values +1.24, +2.19 and +2.49), F1 −1.08 (principal values −2.10, −0.56 and −0.56), F2 −1.05 (principal values −1.59, −0.79 and −0.77).", "Static permittivity, with the ions free and the cell held: 10.9 in the plane of a and b and 13.6 along c, with a mean of 11.8. Of the 6.79 that the ions add to the mean, 3.60 comes from the vibration at 86 cm⁻¹ (kinetic energy 73% K and 18% F) and 1.28 from that at 88 cm⁻¹ (75% K, 12% Cu and 12% F). The polar vibrations' mean frequency, weighted by what each adds and taken over inverse squares, is 98 cm⁻¹.", "Optical vibrations at Γ, without the longitudinal shift, run from 16 to 463 cm⁻¹, and number 27. The lowest one's kinetic energy is 98% F, and the highest one's 63% F and 37% Cu. With the field that a long polar wave brings, the highest frequency in any direction is 490 cm⁻¹.", "The lowest frequency is too near zero to tell whether the crystal would distort, since for such a vibration a real one under 20 cm⁻¹ can't be told from an imaginary one."], "on_the_method": {"caveats": ["In RPBE, whose gaps are usually too narrow, the least direct gap is only 0.80 eV, so the index and the figures that follow from it may be too large.", "The lowest frequency is too near zero to tell whether the crystal would distort, since for such a vibration a real one under 20 cm⁻¹ can't be told from an imaginary one."]}}, "run_times": {"this_calculation": ["Our DFT code, RPBE DFPT Γ-point phonons, permittivity and Born charges with their ground state (20 atoms, 150 k-points, 600-point k-mesh for the field's response in a reduced basis, spin-polarised): 8.9 min on 32 vCPUs (Intel Xeon)."]}}